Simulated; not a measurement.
{"formula": "Sr2NiSi3", "space_group": "Fmmm", "property": "optical response and colour of a metal", "method": {"name": "r²SCAN", "program": "dft", "known_error": "In our tests on 21 metals, its reflectance near 633 nm missed the measured one by 4 percentage points in the median, but by 19 to 28 in copper, TiN and AuAl₂, and in an earlier test by 38 in VN."}, "notes": ["The spectrum is that of independent particles, without local fields or spin–orbit coupling. The free electrons' damping isn't calculated, but taken as 0.1 eV. The transitions between bands are smeared by 0.1 eV, and their lifetimes, which would smooth peaks and dips, are left out.", "A reflectance is a flat surface's at normal incidence, and the colour is that of its mirror reflection in daylight. They and ε are means over polarisations. The film is free-standing and has that mean ε, and the sunlight is AM1.5G. The sphere is far smaller than the wavelength, and a value for a range is a mean over photon energy. The dip is the lowest clear local minimum from 390 to 750 nm, and its place is only rough.", "The lowest plasmon is taken as the first energy at which ε₁ rises through zero with an ε₂ under 2, or under 5 if that zero is sharp. The strongest peak of energy loss can lie far higher. Over 8 eV ε₁ often grazes zero, so the plasmon can be many eV wide, and another zero could have counted. Its energy hasn't been tested against measurement."], "structure": {"cell": {"a": 8.104, "b": 9.363, "c": 14.048}, "sites": [["Sr", "8f", 0.25, 0.25, 0.25], ["Sr", "8h", 0, 0.2485, 0], ["Ni", "8i", 0, 0, 0.3331], ["Si", "8i", 0, 0, 0.1721], ["Si", "16n", 0.2411, 0, 0.4139]], "relaxed_in": "r²SCAN", "starting_structure": "a calculated one from the Alexandria database"}, "values": {"unscreened_plasma_energy_of_free_electrons_eV": 3.15, "least_unscreened_plasma_energy_over_polarisations_eV": 1.71, "polarisation_of_plasmon_and_onset": "along c", "lowest_plasmon_eV": 13.14, "interband_onset_eV": null, "reflectance_percent": {"450 nm": 35, "550 nm": 36, "633 nm": 41, "650 nm": 41}, "permittivity_at_633_nm": {"ε1": 2.4, "ε2": 9.4}, "dip_in_reflectance": {"wavelength_nm": 480, "reflectance_percent": 33}, "interband_ε2": {"0.5 eV": 38, "0.75 eV": 31, "1 eV": 12, "1.25 eV": 9.5, "1.5 eV": 11, "2 eV": 9.0, "3 eV": 12, "5 eV": 7.9}, "colour_CIELAB": {"L*": 67, "a*": 4, "b*": 2, "C*": 4}, "sunlight_absorbed_by_an_opaque_piece_percent": 56, "daylight_through_a_10_nm_film_percent": 45, "width_of_hyperbolic_range_eV": 0.11, "absorption_of_a_small_sphere_in_water_um2_per_um3": {"400 to 700 nm": 16, "700 to 1350 nm": 7.5}, "mean_interband_ε2_from_800_to_2500_nm": 19}, "ground_state": {"method": "r²SCAN", "program": "dft", "energy_above_hull_meV_per_atom": 5, "magnetic_order": "none"}, "notes_on_the_results": {"notes": ["The free electrons' plasma energy is 3.15 eV (3.5 along a, 1.7 along b and 3.8 along c). The plasmon is given for light polarised along c, where the crystal conducts best. That polarisation's ε₁ first rises through zero at 1.26 eV, but with an ε₂ of 12 that is too damped to count as a plasmon. The lowest zero that is sharp, or has little loss, is the plasmon at 13.14 eV.", "Up to 8 eV, the mean ε₂ of the transitions between bands has local peaks of 12 at 3.2 eV and 8.1 at 4.9 eV. For light polarised along c, the ε₂ of the transitions between bands is already over 1 at 0.3 eV, the lowest energy that is looked at, so no onset is given. A clear window, in which it stays under 1 just above the plasmon, is looked for only where the plasmon lies under 5 eV.", "At 633 nm, by axis, ε is −0.01 + 12i along a, 9.2 + 5.2i along b and −1.9 + 11i along c. Depending on the polarisation, it reflects 46% along a, 30% along b and 47% along c, a contrast of 18 points by the unrounded values.", "The absorption of a small sphere of it in water has no strong, clear peak between 0.5 and 5 eV, but rises to 58 μm² per μm³ by 5 eV. The sphere's plasmon needs ε₁ near −3.5 and a small ε₂.", "From 0.90 eV to 1.01 eV the crystal is hyperbolic: ε₁ is negative for one polarisation and positive for another, and in both larger in size than ε₂. The loss matters least at 0.95 eV, where ε is −23 + 25i along a, 5.7 + 4.6i along b and −19 + 16i along c. Its lower end is set by the positive ε₁, and just beyond it ε is 5.2 + 5.3i along b. Its upper end is set by the negative ε₁, and just beyond it ε is −13 + 14i along c."]}, "run_times": {"this_property": ["r²SCAN single point with independent-particle optics (12 atoms, 243 k-points, 106 empty bands, k·p interpolation between the k-points): 25 min on 4 vCPUs (AMD EPYC)."]}}